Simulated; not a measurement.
{"formula": "YPd3As2", "space_group": "P-3m1", "property": "electric field gradients and quadrupole couplings", "method": {"name": "r²SCAN", "program": "dft", "known_error": "In our tests on 74 crystals, 83 quadrupole couplings of various elements lay typically 10% from the measured ones, and within 25% four times in five, though small ones can be far off."}, "notes": ["The gradients are for atoms at rest. Vzz is the tensor's principal value of largest size. A coupling is the size of eQVzz/h, for the isotope's tabulated quadrupole moment Q (Stone, IAEA, INDC(NDS)-0833, 2021). A site's number counts its element's sites in the structure's order."], "caution": "Some of these results are doubtful; see the notes after them.", "values": {"sites": {"Y": {"Vzz_1e21_V_per_m2": -0.54, "asymmetry": 0.0}, "Pd1": {"Vzz_1e21_V_per_m2": null}, "Pd2": {"Vzz_1e21_V_per_m2": null}, "As": {"Vzz_1e21_V_per_m2": 1.21, "asymmetry": 0.0, "Vzz_axis": "along c (towards a neighbouring Pd)", "isotope": "75As", "quadrupole_coupling_size_MHz": 9.11, "highest_NQR_line_MHz": 4.56}}}, "structure": {"cell": {"a": 4.291, "c": 6.597}, "sites": [["Y", "1a", 0, 0, 0], ["Pd", "1b", 0, 0, 0.5], ["Pd", "2d", "1/3", "2/3", 0.3161], ["As", "2d", "1/3", "2/3", 0.7402]], "relaxed_in": "r²SCAN", "starting_structure": "a calculated one from the Open Quantum Materials Database"}, "ground_state": {"method": "r²SCAN", "program": "dft", "energy_above_hull_meV_per_atom": 80, "magnetic_order": "none"}, "notes_on_the_results": {"notes": ["In 10²¹ V/m², Vzz comes out as +7.66 (asymmetry 0.00) at Pd1 and +2.09 (asymmetry 0.00) at Pd2. That isn't given as a value, since it's what is left of large parts that cancel, on which our codes have disagreed.", "At As, a coarser mesh of k-points changes the gradient by 11%.", "By Löwdin's projections, As's p orbital along the axis of Vzz holds 1.25 electrons, and the two across it 1.24 each on average. These counts move charge from anions to cations, so they compare only between sites with like neighbours, and to about 0.03 electron. In our tests an imbalance of under 0.2 electron followed the gradient poorly.", "At Y, a coarser mesh of k-points may change the gradient by up to a quarter, or by 0.04 × 10²¹ V/m² where it is small.", "The remaining notes are on the crystal's structure and ground state.", "Another structure of this formula, one built by analogy with a form of GdPd₃As₂, in space group C2/m, lies 70 meV per atom below the crystal."]}, "run_times": {"this_property": ["r²SCAN single point with electric field gradients (6 atoms, 4,500 k-points): 12 s on 16 vCPUs (Intel Xeon).", "r²SCAN single point with electric field gradients (6 atoms, 2,250 k-points): 26 s on 4 vCPUs (Intel Xeon).", "r²SCAN single point (6 atoms, 972 k-points): 19 s on 4 vCPUs (Intel Xeon).", "Together these used 6.2 vCPU-minutes."]}}